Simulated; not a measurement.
{"formula": "Ba6Rh2As", "space_group": "C2/m", "property": "Bader charges", "method": {"name": "r²SCAN+rVV10, with Bader's analysis of the density", "program": "our DFT code", "known_error": "In our tests on over 100 crystals, our DFT code's and VASP's mean charges of an element differed by 0.01 e in the median, and by about 0.3 e at most, in perchlorates, where our DFT code's match a calculation with all the electrons."}, "notes": ["Sites are numbered by element in the order of the structure's list, and are given only where an element's atoms differ by 0.05 e or more.", "A Bader charge is not an oxidation state: in a salt it's usually smaller, and in an alloy it also counts how the atoms share the space.", "Our own script averages the atoms' charges, and gives any maximum of the density on a bond between two like atoms of a non-metal or metalloid to those atoms.", "Electrons between the atoms, as in an electride, count as an atom's unless the density has a maximum there."], "caution": "The crystal's structure or ground state is in some doubt; see the notes after the results.", "structure": {"cell": {"a": 17.283, "b": 5.279, "c": 7.773, "beta": 70.06}, "sites": [["Ba", "4i", 0.1702, 0, 0.1334], ["Ba", "4i", 0.1704, 0, 0.6267], ["Ba", "4i", 0.5002, 0, 0.7393], ["Rh", "4i", 0.3337, 0, 0.6578], ["As", "2a", 0, 0, 0]], "relaxed_in": "r²SCAN+rVV10", "starting_structure": "a calculated one from the Alexandria database"}, "values": {"mean_charges_e": {"Ba": 0.99, "Rh": -2.01, "As": -1.92}, "charges_of_unlike_sites_e": {"Ba1": 0.96, "Ba2": 0.96, "Ba3": 1.06}, "mean_basin_volumes_Å3": {"Ba": 33.1, "Rh": 44.9, "As": 45.1}}, "ground_state": {"method": "r²SCAN+rVV10", "program": "our DFT code", "energy_above_hull_meV_per_atom": 29, "magnetic_order": "ferromagnetic", "kind_of_order_is_decided_in_this_method": false}, "notes_on_the_results": {"notes": ["The remaining notes are on the crystal's structure and ground state.", "The crystal's relaxation moved far from the starting structure.", "The crystal's strongest bonds, judged by their lengths, formed layers before its relaxation, and now form a three-dimensional network.", "The magnetic order is undecided, since a rougher run with opposed spins, which are slight within the atomic spheres, ended near or below parallel spins and wasn't followed up. DFT often gives a metal weak moments that the real one lacks, so this one's may not be real."]}, "run_times": {"this_property": ["Our DFT code, r²SCAN+rVV10 single point with Bader charges (9 atoms, 315 k-points, spin-polarised): 10 min on 16 vCPUs (AMD EPYC)."]}}